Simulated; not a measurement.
{"material": "HfSSe (S–Hf–Se from the bottom) on SnS₂, parallel", "series": ["One layer on SnS₂, parallel, on a common lattice: the upper layer changes", "HfSSe (S–Hf–Se from the bottom) on one layer, parallel, on a common lattice: the lower layer changes"], "method": "Plane-wave PAW DFT in VASP, with static nuclei and a dipole correction, for a free-standing stack. It's relaxed in r²SCAN+rVV10 at 380 eV and 12×12 k-points, and again in each of rev-vdW-DF2, optB86b-vdW and LDA, on that method's own lattice. The layers are strained to one lattice, at which their tensions cancel, so there is no moiré. HSE06-D3(BJ) gives single points on the r²SCAN+rVV10 structures, at 350 eV and 9×9 k-points. Levels are generalised Kohn–Sham ones, on the mesh and the lines of symmetry, or for HSE06 on its mesh and at the main method's edges and valleys. Spin–orbit coupling is left out unless it's named, and starts with spin were tried in r²SCAN+rVV10. Each layer's type of structure is assumed, and it may never have been made in that form. The whole upper layer is shifted along the cell's long diagonal, and at each shift only its mean place in the plane is held. Each stacking keeps its symmetry, which in the hollows is threefold. Barriers and stresses are read from a Fourier series through those energies and slopes. Real bilayers switch by moving their walls, so the barrier gives no coercive field. The FFT grids are set by hand, so that compared runs share them, and VASP warns wherever one is under its accurate size.", "definitions": "In the eclipsed stacking the facing anions lie over each other, and the hollow ones are a third and two thirds of the cell's long diagonal from it. A stacking's letters are its planes' sites from the bottom, with capitals for the anions and a space between layers. Two layers are parallel if the sites run the same way from the first plane of each to its second. The binding energy is against the layers alone on the same lattice, per area of one interface, and a spacing is between the facing planes of atoms. The potential's step is the electrostatic potential in the vacuum above less that below, and so is positive where the dipole points up. An electron's vacuum level is that much higher below than above. The polarisation is the dipole per area, which is ε₀ times the step. The moved electrons are those that cross the middle of a gap as the layers are put together.", "known_errors": ["Against measurements, r²SCAN+rVV10's mean absolute error, as a share of their mean, is 16% for the steps of BN's and four dichalcogenides' parallel stacks of 2 to 6 layers (chiefly Wang et al., arXiv:2108.07659, and Cao et al., arXiv:2407.20303; 14 values, mostly too low; 18% in changes between like cases, with 13 of 16 the right way; mark met); 2.8% for a BN bilayer's steps up to 1.7 GPa (arXiv:2609.30491; 5 values, mostly too high; 13% in changes between like cases, with 10 of 10 the right way; mark met); 6% for the splittings at K between the layers of WSe₂ (2 values; 36% in changes between like cases, with 1 of 1 the right way; mark met); 7% for bilayers' shear modes (10 values, mostly too low; 29% in changes between like cases, with 4 of 4 the right way; mark met); 6% for their breathing modes (7 values, mostly too low; 48% in changes between like cases, with 5 of 5 the right way; mark met); 51% for a shear wall's width in WS₂ (Weston et al., arXiv:1911.12664, who don't define it; 1 value, too high; mark missed); 0.3% for hexagonal layers' lattice constants, against their bulk crystals' (11 values, mostly too high; 2.2% in changes between like cases, with 53 of 53 the right way; mark met); 1.6% for the distances between layers' middles, against their bulk crystals' (13 values, mostly too high; 3.4% in changes between like cases, with 67 of 67 the right way; mark met). The marks are our own, and were set beforehand.", "Barriers and binding energies weren't checked against measurements. In an early sample of these bilayers, the bridge's energy differs from the RPA's by 6% (40 cases, and 30% at worst) in r²SCAN+rVV10, and by 77% (40 cases, mostly above, and 124% at worst) in HSE06-D3(BJ). Neither the RPA nor HSE06-D3(BJ) has its own spacings, on which that energy depends steeply.", "The LDA has no long-range dispersion. Its binding energies in an early sample of bilayers differ from r²SCAN+rVV10's by 34% (144 cases, mostly below, and 50% at worst).", "In an early sample, Quantum ESPRESSO differs from VASP by 7% (47 cases, mostly below, and at worst −9.9 against +1.9 mV) in the step, and 11% (56 cases, mostly below, and 18% at worst) in the bridge's energy. Each such percentage is the sum of the differences' sizes over the sum of the values'. A later case can differ by more than the sample's worst.", "A Janus layer's own step differs between the codes through Quantum ESPRESSO's potentials, which were made for PBE. In one MoSSe layer its step is 11% under VASP's with PseudoDojo's and 5% over with SG15's, while harder potentials move VASP's by under 2%.", "Band edges and gaps weren't checked against measurements. These methods' gaps, HSE06's included, are usually under a free layer's quasiparticle gap."], "layers_from_the_bottom": [{"layer": "SnS₂", "structure": "octahedral (T)", "r²SCAN+rVV10": {"own_lattice_constant_A": 3.655, "strain_percent": 0.43, "size_of_its_own_step_V": 0.0}}, {"layer": "HfSSe (S–Hf–Se from the bottom)", "structure": "octahedral (T)", "r²SCAN+rVV10": {"own_lattice_constant_A": 3.687, "strain_percent": -0.43, "size_of_its_own_step_V": 0.047}}], "symmetry": "The two hollow stackings aren't related by symmetry, so they can differ in energy, and their dipoles needn't be opposite.", "lattice_constant_A": {"r²SCAN+rVV10": 3.671, "rev-vdW-DF2": 3.675, "optB86b-vdW": 3.669, "LDA": 3.619}, "binding_energy_in_the_lower_hollow_meV_per_A2": {"r²SCAN+rVV10": 16.32, "LDA": 11.47}, "stackings": {"first hollow": {"sites": "AbC AbC", "spacing_A": {"r²SCAN+rVV10": 3.04, "rev-vdW-DF2": 2.94, "optB86b-vdW": 2.95, "LDA": 2.797}, "potential's_step_mV": {"r²SCAN+rVV10": -3.0, "rev-vdW-DF2": 64.9, "optB86b-vdW": 63.7, "LDA": 44.2, "HSE06-D3(BJ)": 5.4}, "upward_force_left_on_the_upper_layer_eV_per_A_per_cell": {"HSE06-D3(BJ)": -0.097}, "electrons_moved_up_1e12_per_cm2": {"r²SCAN+rVV10": [-1.59]}, "shear_mode_of_rigid_layers_per_cm": {"r²SCAN+rVV10": 16.7, "rev-vdW-DF2": 17.5, "optB86b-vdW": 17.4, "LDA": 18.7}, "breathing_mode_of_rigid_layers_per_cm": {"r²SCAN+rVV10": 30.8, "rev-vdW-DF2": 32.1, "optB86b-vdW": 31.8, "LDA": 34.1}, "gap_eV": {"r²SCAN+rVV10": 0.868, "rev-vdW-DF2": 0.475, "optB86b-vdW": 0.482, "LDA": 0.326, "HSE06": 1.294}, "valence_and_conduction_edges_against_the_vacuum_above_eV": {"r²SCAN+rVV10": [-6.118, -5.25], "rev-vdW-DF2": [-5.926, -5.45], "optB86b-vdW": [-5.875, -5.394], "LDA": [-5.84, -5.513], "HSE06": [-6.333, -5.039]}, "their_places": {"r²SCAN+rVV10": ["Γ, with 0% and 100% on the layers from the bottom", "M, with 71% and 29% on the layers from the bottom"], "rev-vdW-DF2 with spin–orbit coupling": ["Γ, with 0% and 100% on the layers from the bottom", "M, with 65% and 35% on the layers from the bottom"], "HSE06": ["Γ, with 0% and 100% on the layers from the bottom", "M, with 56% and 44% on the layers from the bottom"]}}, "second hollow": {"sites": "AbC BcA", "energy_over_the_first_hollow_meV_per_cell": {"r²SCAN+rVV10": 12.16, "optB86b-vdW": 16.89, "LDA": 24.1, "HSE06-D3(BJ)": 19.57}, "spacing_A": {"r²SCAN+rVV10": 3.126, "rev-vdW-DF2": 3.049, "optB86b-vdW": 3.058, "LDA": 2.936}, "potential's_step_mV": {"r²SCAN+rVV10": 11.9, "rev-vdW-DF2": 72.8, "optB86b-vdW": 74.0, "LDA": 63.5, "HSE06-D3(BJ)": 12.0}, "upward_force_left_on_the_upper_layer_eV_per_A_per_cell": {"HSE06-D3(BJ)": -0.091}, "electrons_moved_up_1e12_per_cm2": {"r²SCAN+rVV10": [-1.69]}, "shear_mode_of_rigid_layers_per_cm": {"r²SCAN+rVV10": 13.3, "rev-vdW-DF2": 12.9, "optB86b-vdW": 12.9, "LDA": 12.2}, "breathing_mode_of_rigid_layers_per_cm": {"r²SCAN+rVV10": 30.2, "rev-vdW-DF2": 30.9, "optB86b-vdW": 30.6, "LDA": 31.1}, "gap_eV": {"r²SCAN+rVV10": 0.847, "rev-vdW-DF2": 0.445, "optB86b-vdW": 0.457, "LDA": 0.314, "HSE06": 1.277}, "valence_and_conduction_edges_against_the_vacuum_above_eV": {"r²SCAN+rVV10": [-6.11, -5.263], "rev-vdW-DF2": [-5.915, -5.47], "optB86b-vdW": [-5.865, -5.409], "LDA": [-5.823, -5.509], "HSE06": [-6.326, -5.049]}, "their_places": {"r²SCAN+rVV10": ["Γ, with 0% and 100% on the layers from the bottom", "M, with 76% and 24% on the layers from the bottom"], "rev-vdW-DF2 with spin–orbit coupling": ["Γ, with 0% and 100% on the layers from the bottom", "M, with 75% and 25% on the layers from the bottom"], "HSE06": ["Γ, with 0% and 100% on the layers from the bottom", "M, with 65% and 35% on the layers from the bottom"]}}, "bridge": {"sites": "midway between the hollows", "energy_over_the_first_hollow_meV_per_cell": {"r²SCAN+rVV10": 19.91, "LDA": 26.0, "HSE06-D3(BJ)": 30.73}, "spacing_A": {"r²SCAN+rVV10": 3.182, "LDA": 2.97}, "potential's_step_mV": {"r²SCAN+rVV10": -23.1, "LDA": 1.6, "HSE06-D3(BJ)": -13.7}, "upward_force_left_on_the_upper_layer_eV_per_A_per_cell": {"HSE06-D3(BJ)": -0.09}}, "eclipsed": {"sites": "AbC CaB", "energy_over_the_first_hollow_meV_per_cell": {"r²SCAN+rVV10": 74.1, "optB86b-vdW": 78.04, "LDA": 71.71, "HSE06-D3(BJ)": 115.45}, "spacing_A": {"r²SCAN+rVV10": 3.679, "rev-vdW-DF2": 3.568, "optB86b-vdW": 3.57, "LDA": 3.482}, "potential's_step_mV": {"r²SCAN+rVV10": -113.6, "rev-vdW-DF2": -97.3, "optB86b-vdW": -90.5, "LDA": -164.5, "HSE06-D3(BJ)": -87.9}, "upward_force_left_on_the_upper_layer_eV_per_A_per_cell": {"HSE06-D3(BJ)": -0.08}}}, "sliding_between_the_hollows": {"change_in_the_step_from_the_first_to_the_second_mV": {"r²SCAN+rVV10": 14.9, "rev-vdW-DF2": 7.8, "optB86b-vdW": 10.4, "LDA": 19.3, "HSE06-D3(BJ)": 6.7}, "half_the_change_in_polarisation_pC_per_m": {"r²SCAN+rVV10": 0.066, "rev-vdW-DF2": 0.035, "optB86b-vdW": 0.046, "LDA": 0.085, "HSE06-D3(BJ)": 0.029}, "methods_agree_on_that_change's_sign": "yes", "methods_agree_on_the_lower_hollow": "yes", "barrier_from_the_lower_hollow_meV_per_cell": {"r²SCAN+rVV10": 20.48, "LDA": 28.51}, "barrier_from_the_lower_hollow_meV_per_A2": {"r²SCAN+rVV10": 1.755, "LDA": 2.514}, "barrier_from_the_higher_hollow_meV_per_cell": {"r²SCAN+rVV10": 8.32, "LDA": 4.4}, "largest_shear_stress_out_of_the_lower_hollow_MPa": {"r²SCAN+rVV10": 373.0, "optB86b-vdW": 412.0, "LDA": 484.0}}, "r²SCAN+rVV10_along_the_long_diagonal": {"shift_from_the_eclipsed_stacking_A": [0.0, 1.06, 2.119, 2.649, 3.179, 3.709, 4.239, 5.298], "energy_meV_per_cell": [74.1, 47.4, 0.0, 10.05, 19.91, 17.81, 12.16, 49.3], "spacing_A": [3.679, 3.405, 3.04, 3.104, 3.182, 3.167, 3.126, 3.427], "potential's_step_mV": [-113.6, -81.4, -3.0, -16.5, -23.1, -6.8, 11.9, -74.5]}, "r²SCAN+rVV10_structure_in_the_first_hollow": {"cell_A": [[3.1791, -1.8354, 0.0], [3.1791, 1.8354, 0.0], [0.0, 0.0, 24.0]], "fractional_positions": {"S": "0.0000 0.0000 0.3131; 0.6667 0.6667 0.4349; 0.0000 0.0000 0.5616", "Sn": "0.3333 0.3333 0.3740", "Hf": "0.3333 0.3333 0.6197", "Se": "0.6667 0.6667 0.6869"}}, "run_times": ["r²SCAN+rVV10 relaxation in VASP, 15 runs (3 to 6 atoms): 61 to 963 s each on 8 vCPUs (AMD EPYC, Intel Xeon).", "r²SCAN+rVV10 relaxation in VASP, 6 runs (6 atoms): 409 to 690 s each on 16 vCPUs (AMD EPYC, Intel Xeon).", "r²SCAN+rVV10 single point and bands in VASP, 2 runs (6 atoms): 216 to 219 s each on 16 vCPUs (AMD EPYC).", "r²SCAN+rVV10 single points in VASP, 2 runs (6 atoms): 572 to 773 s each on 8 vCPUs (AMD EPYC, Intel Xeon).", "rev-vdW-DF2 relaxation in VASP, 18 runs (3 to 6 atoms): 19 to 692 s each on 8 vCPUs (AMD EPYC, Intel Xeon).", "rev-vdW-DF2 single point and bands in VASP, 2 runs (6 atoms): 97 to 206 s each on 8 vCPUs (AMD EPYC, Intel Xeon).", "rev-vdW-DF2 single point and bands with spin–orbit coupling in VASP, 2 runs (6 atoms): 358 to 440 s each on 16 vCPUs (AMD EPYC).", "rev-vdW-DF2 single points in VASP, 2 runs (6 atoms): 242 to 289 s each on 8 vCPUs (AMD EPYC, Intel Xeon).", "optB86b-vdW relaxation in VASP, 18 runs (3 to 6 atoms): 22 to 637 s each on 8 vCPUs (AMD EPYC, Intel Xeon).", "optB86b-vdW single point and bands in VASP, 2 runs (6 atoms): 115 to 188 s each on 8 vCPUs (AMD EPYC, Intel Xeon).", "optB86b-vdW single points in VASP, 2 runs (6 atoms): 257 to 282 s each on 8 vCPUs (AMD EPYC, Intel Xeon).", "LDA relaxation in VASP, 18 runs (3 to 6 atoms): 16 to 692 s each on 8 vCPUs (AMD EPYC, Intel Xeon).", "LDA single point and bands in VASP, 2 runs (6 atoms): 56 to 110 s each on 8 vCPUs (AMD EPYC, Intel Xeon).", "LDA single points in VASP, 2 runs (6 atoms): 234 to 330 s each on 8 vCPUs (AMD EPYC).", "HSE06-D3(BJ) single point in VASP, 4 runs (6 atoms): 1,085 to 2,950 s each on 32 vCPUs (AMD EPYC, Intel Xeon).", "r²SCAN+rVV10 single points with spin in VASP, 2 runs (6 atoms): 264 to 335 s each on 8 vCPUs (AMD EPYC, Intel Xeon).", "r²SCAN+rVV10 single points of the layers, together and alone, in VASP, 2 runs (6 atoms): 211 to 232 s each on 8 vCPUs (AMD EPYC, Intel Xeon)."]}